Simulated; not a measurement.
{"title": "On β-ZrF₄(100) with one added ZrF₄ unit, HCl hands one Cl to one Zr atom, and leaves with one of the surface's halogen atoms", "sort": "barrier of a ligand exchange", "process": "A model of a step in thermal atomic layer etching. Materials and reagents are varied systematically, so this pair needn't be a known or workable etch.", "equation": "F* + HCl → Cl* + HF", "notation": "A star marks what is bound to the surface. Each gas is the one written molecule, though some would condense or form dimers, as those of Al and Ga do strongly.", "surface": "β-ZrF₄(100) with one added ZrF₄ unit. The reacting atom is the added Zr. It starts with 6 F as neighbours, of which 2 F are terminal. Only paths that hand the ligand to that atom were searched. A deeper search found a form 0.06 eV lower in r²SCAN+rVV10, from which no path was sought.", "series": [{"series": "On fluorides and fluorinated surfaces, HCl hands one Cl to a metal atom, and leaves with one of the surface's halogen atoms", "what_changes": "the surface", "here": "β-ZrF₄(100) with one added ZrF₄ unit"}, {"series": "On surfaces of ZrF₄, HCl hands one Cl to a metal atom, and leaves with one of the surface's halogen atoms", "what_changes": "the face or the site", "here": "β-ZrF₄(100) with one added ZrF₄ unit"}, {"series": "On β-ZrF₄(100) with one added ZrF₄ unit, a reagent hands one Cl to one Zr atom, and leaves with one of the surface's halogen atoms", "what_changes": "the reagent", "here": "HCl"}, {"series": "On β-ZrF₄(100) with one added ZrF₄ unit, HL hands one L to one Zr atom, and leaves with one of the surface's halogen atoms", "what_changes": "the ligand L", "here": "Cl"}], "method": {"slab": "The slab was cut from the crystal, at r²SCAN+rVV10's lattice, as a stoichiometric and nonpolar one whose ending the learned potential PET-MAD chose. Both its sides were relaxed in r²SCAN+rVV10 before its lowest atoms were held. One formula unit was then put on top, in the lowest place that the potential found, as a model of a rough surface. A search with that potential then led to a lower form of its top, which DFT confirmed and relaxed. For this record DFT relaxed all but the 54 held atoms of the slab's 165 (Zr₃₃F₁₃₂), in a periodic cell of 12.59 by 12.59 Å at 75° (1.54 nm²) that is 30 Å high.", "dft": "Plane-wave PAW DFT, with a cutoff of 570 eV (around which the plane waves fade out), the Γ point alone, Gaussian smearing of 0.02 eV and a dipole correction. Each gas is one molecule in a box, at the same cutoff. Structures were converged on r²SCAN+rVV10's own forces, to 0.03 eV/Å unless a doubt says otherwise, by our optimiser, in which a learned potential only chooses the next point. Each energy is then a single point with a search for lower electronic states, magnetic ones included. The values in HSE06-D3(BJ), rev-vdW-DF2, RPBE and ωB97M-V are such single points on r²SCAN+rVV10's structures, and not those methods' own minima or saddles. RPBE has no dispersion term, so can put a state that dispersion binds, as it does a large adsorbed molecule, far too high.", "search": "Paths were searched with the potential PET-MAD (PET-MAD-S 1.6, learned from r²SCAN without spin), with D3(BJ) added. From 14 choices of reacting atoms it relaxed 220 poses with the bonds half made, tried to climb from 38 of them to saddles, and drove the bonds from 20 other starts, and found 44 paths, repeats included. The choices were of these sorts: H goes to a terminal F of the same Zr atom; H goes to a terminal F that isn't bonded to that Zr atom; H goes to a bridging F of the same Zr atom; H goes to a bridging F that isn't bonded to that Zr atom. 4 of the lowest paths were then tried in the DFT run that was kept. The record gives one that runs downhill from the gas if there is one, and otherwise the lowest, preferring those without side reactions. Each saddle has a negative curvature in DFT, and was followed down on both sides. A lower path, or another reaction altogether, may exist. Any barrier between the gas and the path's start wasn't searched for in DFT. Where a path's products lie above its saddle, it was ranked mostly by their energy in the potential. The potential also searched for deeper bound states, from about 30 starts in which the ligand had already passed. By the potential, none was deep enough for its rise to the products to exceed the path's largest. DFT relaxed the adsorbed complex from a given start, which came from this gas on another form of this face.", "zero_point_terms": "They are harmonic, from the vibrations of 11 atoms at and around the reacting bonds, with all the others held.", "warnings": "The optimiser's points go through the program's interface for dynamics, which can warn of a trajectory's energy whenever the search jumps to an unrelated structure. A real change of electronic state at a given structure shows against its single point, and is then listed as a doubt."}, "known_errors": ["This sort missed our check against the temperatures at which chlorosilanes begin to exchange Cl for F on fluoride powders, which tests only an order. Over 14 cases, the path's highest point over the free reagent in r²SCAN+rVV10 put 16 of 22 like pairs (73%) in the measured order, where the mark was 75% and chance gives 50%. No other reagent or sort of surface was tested. Si(CH₃)₄, which doesn't react, lay above SiCl₄ on 5 of the 5 fluorides that have both values, where the mark was 5 of 6. No single step's measured barrier was found.", "A search with twice the effort and another seed led DFT to a highest saddle or a product over 0.1 eV lower in 8 of 28 repeated cases (by up to 1.19 eV), and to another sort of outcome in 3. On bare oxides alone, it found a lower one in 4 of 7. A finer k-mesh changed 14 cases' energies by 0.003 eV on average (0.4% of their mean size), and by at most 0.01.", "Molecules and crystals passed our check of the changes between like cases, against measured or tabulated enthalpies, which include the vibrations that these energies lack. r²SCAN+rVV10's mean errors, with their shares of the enthalpies' mean size, were 0.17 eV (5%) for 19 sublimations of halides, 0.10 eV (9%) for 13 gaseous dimers and adducts, 0.31 eV (33%) for 9 gas reactions that each exchange two to four F for Cl (half of it from InF₃ alone) and 0.33 eV (35%) for 4 reactions that form gaseous acetylacetonates. In the first two groups its values mostly lie above the enthalpies. On r²SCAN+rVV10's structures the four shares were 4, 8, 50 and 52% in HSE06-D3(BJ); 11, 10, 39 and 46% in rev-vdW-DF2; 43, 42, 41 and 53% in RPBE; 4, 5, 35 and 24% in ωB97M-V.", "Energies are electronic ones, extrapolated to no smearing, with no zero-point, thermal or entropy terms and no spin–orbit coupling. They hold for this slab and coverage, and the slab's size wasn't varied for this case."], "doubts": ["Some of these results are doubtful; see the notes after them."], "reacting_bonds": {"site_and_mechanism": "H goes to a terminal F that isn't bonded to that Zr atom", "bonds_to_form": ["Cl167–Zr161", "H166–F149"], "bonds_to_break": ["H166–Cl167"], "bonds_free_to_break_or_stay": ["F149–Zr26"]}, "outcome": "One saddle was found on the path. The step's largest rise is from the path's end to the products apart.", "values": [{"quantity": "barrier", "definition": "The energy of the saddle less that of the adsorbed complex. The path itself starts 0.10 eV above the latter, and no barrier between those two was calculated. Each method takes its own largest such value, among the sound states that it calculated, so in RPBE it's from the path's start to the saddle.", "eV": {"r²SCAN+rVV10": 0.32, "HSE06-D3(BJ)": 0.18, "rev-vdW-DF2": 0.14, "RPBE": -0.04, "ωB97M-V": 0.36}, "agreement": "The slab's 4 methods with dispersion span 0.22 eV, or 69% of r²SCAN+rVV10's value. RPBE, without dispersion, has the opposite sign to r²SCAN+rVV10.", "zero_point_term_to_add_eV": {"r²SCAN+rVV10": -0.01}}, {"quantity": "saddle's energy from the gas", "definition": "The energy of the saddle less that of the reactants apart. It's negative where the saddle lies below the gas's level.", "eV": {"r²SCAN+rVV10": -0.36, "HSE06-D3(BJ)": -0.4, "rev-vdW-DF2": -0.34, "RPBE": -0.11, "ωB97M-V": -0.2}, "agreement": "The slab's 4 methods with dispersion agree on the sign, and span 0.20 eV, or 56% of r²SCAN+rVV10's value. RPBE, without dispersion, has the same sign as r²SCAN+rVV10.", "zero_point_term_to_add_eV": {"r²SCAN+rVV10": 0.05}}, {"quantity": "reverse barrier", "definition": "The energy of the saddle less that of the path's end.", "eV": {"r²SCAN+rVV10": 0.44, "HSE06-D3(BJ)": 0.29, "rev-vdW-DF2": 0.23, "RPBE": -0.22, "ωB97M-V": 0.47}, "agreement": "The slab's 4 methods with dispersion span 0.24 eV, or 55% of r²SCAN+rVV10's value. RPBE, without dispersion, has the opposite sign to r²SCAN+rVV10.", "zero_point_term_to_add_eV": {"r²SCAN+rVV10": -0.06}}, {"quantity": "largest rise", "definition": "Each method's own largest rise from one state to a later one, between the reactants and the products, among the states that it calculated. In r²SCAN+rVV10 it's from the path's end to the products apart.", "eV": {"r²SCAN+rVV10": 1.18, "HSE06-D3(BJ)": 1.0, "rev-vdW-DF2": 0.94, "RPBE": 0.56, "ωB97M-V": 1.06}, "agreement": "The slab's 4 methods with dispersion span 0.24 eV, or 20% of r²SCAN+rVV10's value.", "zero_point_term_to_add_eV": {"r²SCAN+rVV10": -0.05}}, {"quantity": "adsorption energy", "definition": "The energy of the adsorbed complex less that of the reactants apart. It's negative where the gas binds, before it reacts. The whole face wasn't searched.", "eV": {"r²SCAN+rVV10": -0.68, "HSE06-D3(BJ)": -0.58, "rev-vdW-DF2": -0.47, "RPBE": 0.24, "ωB97M-V": -0.56}, "agreement": "The slab's 4 methods with dispersion agree on the sign, and span 0.21 eV, or 31% of r²SCAN+rVV10's value. RPBE, without dispersion, has the opposite sign to r²SCAN+rVV10.", "zero_point_term_to_add_eV": {"r²SCAN+rVV10": 0.06}}, {"quantity": "reaction energy", "definition": "The energy of the products apart less that of the reactants apart. It's negative where the step releases energy. The surface after was relaxed from this path's end, and may not be in its lowest form.", "eV": {"r²SCAN+rVV10": 0.37, "HSE06-D3(BJ)": 0.3, "rev-vdW-DF2": 0.38, "RPBE": 0.45, "ωB97M-V": 0.39}, "agreement": "The slab's 4 methods with dispersion agree on the sign, and span 0.09 eV, or 24% of r²SCAN+rVV10's value. RPBE, without dispersion, has the same sign as r²SCAN+rVV10.", "zero_point_term_to_add_eV": {"r²SCAN+rVV10": 0.06}}, {"quantity": "reaction energy before anything leaves", "definition": "The energy of the path's end less that of the reactants apart.", "eV": {"r²SCAN+rVV10": -0.8, "HSE06-D3(BJ)": -0.69, "rev-vdW-DF2": -0.57, "RPBE": 0.11, "ωB97M-V": -0.67}, "agreement": "The slab's 4 methods with dispersion agree on the sign, and span 0.23 eV, or 29% of r²SCAN+rVV10's value. RPBE, without dispersion, has the opposite sign to r²SCAN+rVV10.", "zero_point_term_to_add_eV": {"r²SCAN+rVV10": 0.1}}, {"quantity": "desorption energy of what leaves", "definition": "The energy of the products apart less that of the path's end. It includes the surface's relaxation afterwards, and no barrier to it was searched for.", "eV": {"r²SCAN+rVV10": 1.18, "HSE06-D3(BJ)": 1.0, "rev-vdW-DF2": 0.94, "RPBE": 0.34, "ωB97M-V": 1.06}, "agreement": "The slab's 4 methods with dispersion agree on the sign, and span 0.24 eV, or 20% of r²SCAN+rVV10's value. RPBE, without dispersion, has the same sign as r²SCAN+rVV10.", "zero_point_term_to_add_eV": {"r²SCAN+rVV10": -0.05}}, {"quantity": "reaction energy once the surface has settled", "definition": "The same equation's energy, with the surface after in the lowest form that a separate search found for the ligand on that atom. It was relaxed by DFT, at a cutoff of 570 eV throughout, and no path to it was calculated. This record's doubts don't cover that form. It counts from the lower form of the starting surface, and not from the path's own. Any moves count from a rebuilt surface, 0.06 eV below the prepared one in r²SCAN+rVV10, in which the Zr atom has 6 F as neighbours. r²SCAN+rVV10 chose those forms, and in rev-vdW-DF2, RPBE and HSE06-D3(BJ) the path's own starting surface is lower, and in RPBE the path's own product is lower.", "eV": {"r²SCAN+rVV10": 0.25, "rev-vdW-DF2": 0.28, "RPBE": 0.33, "HSE06-D3(BJ)": 0.18, "ωB97M-V": 0.28}, "agreement": "The slab's 4 methods with dispersion agree on the sign, and span 0.10 eV, or 40% of r²SCAN+rVV10's value. RPBE, without dispersion, has the same sign as r²SCAN+rVV10."}], "rate_constants": {"about": "log₁₀ of rates in s⁻¹ over one saddle at one site, by harmonic transition-state theory. Each takes its method's energies, and r²SCAN+rVV10's quantum vibrations of the atoms that the zero-point terms cover, with those under 50 cm⁻¹ raised to that. The spread is that of the methods with dispersion. It isn't the whole error, since tunnelling, other paths, anharmonic motion and the other atoms' entropy are left out. None is given where a barrier is too low for the theory, or from a molecule that the method binds by under 3kT. They haven't been checked against measurements, and aren't rates of growth or etching.", "tables": [{"of": "From the gas over the saddle. It's for a free site and an ideal gas at 1 Torr, and holds while adsorbed molecules mostly desorb again. None is given where they would mostly fill the site. The products lie above this saddle, so the whole step can be far slower.", "rates": [{"celsius": 150, "log10_per_second": {"r²SCAN+rVV10": null, "HSE06-D3(BJ)": null, "rev-vdW-DF2": null, "RPBE": 2.7, "ωB97M-V": 3.8}}, {"celsius": 250, "log10_per_second": {"r²SCAN+rVV10": null, "HSE06-D3(BJ)": null, "rev-vdW-DF2": 4.7, "RPBE": 2.5, "ωB97M-V": 3.4}}, {"celsius": 350, "log10_per_second": {"r²SCAN+rVV10": 4.4, "HSE06-D3(BJ)": 4.7, "rev-vdW-DF2": 4.2, "RPBE": 2.4, "ωB97M-V": 3.1}, "spread_in_decades": 1.6}]}, {"of": "From the adsorbed complex over the saddle. The molecule can desorb instead, so this doesn't rank gases by how readily they react. The products lie above this saddle, so the whole step can be far slower.", "rates": [{"celsius": 150, "log10_per_second": {"r²SCAN+rVV10": 8.7, "HSE06-D3(BJ)": 10.3, "rev-vdW-DF2": 10.8, "RPBE": null, "ωB97M-V": 8.2}, "spread_in_decades": 2.6}, {"celsius": 250, "log10_per_second": {"r²SCAN+rVV10": 9.4, "HSE06-D3(BJ)": 10.7, "rev-vdW-DF2": 11.1, "RPBE": null, "ωB97M-V": 9.0}, "spread_in_decades": 2.1}, {"celsius": 350, "log10_per_second": {"r²SCAN+rVV10": 9.9, "HSE06-D3(BJ)": 10.9, "rev-vdW-DF2": 11.3, "RPBE": null, "ωB97M-V": 9.5}, "spread_in_decades": 1.8}]}, {"of": "Backwards from the path's end over the saddle. The molecule can desorb instead, so this doesn't rank gases by how readily they react.", "rates": [{"celsius": 150, "log10_per_second": {"r²SCAN+rVV10": 8.2, "HSE06-D3(BJ)": 10.0, "rev-vdW-DF2": 10.7, "RPBE": null, "ωB97M-V": 7.9}, "spread_in_decades": 2.8}, {"celsius": 250, "log10_per_second": {"r²SCAN+rVV10": 9.1, "HSE06-D3(BJ)": 10.6, "rev-vdW-DF2": 11.1, "RPBE": null, "ωB97M-V": 8.9}, "spread_in_decades": 2.2}, {"celsius": 350, "log10_per_second": {"r²SCAN+rVV10": 9.8, "HSE06-D3(BJ)": 11.0, "rev-vdW-DF2": 11.5, "RPBE": null, "ωB97M-V": 9.5}, "spread_in_decades": 2.0}]}]}, "notes": ["The first search's path had its top at -0.36 eV from the reactants apart in r²SCAN+rVV10, and a saddle at which none of the step's bonds was clearly changing. So the search was repeated from another seed. That gave a path whose saddles and end reach -0.36 eV, and whose reaction energy is +0.37 eV. It may have had no saddle, or a higher start. It was less sound or not clearly better, so this record gives the first. The first's reaction energy is +0.37 eV."], "states": {"about": "All of these are r²SCAN+rVV10's, unless a key names another method. An atom's number is its place in the cell, and a bonded neighbour is any atom within about 1.3 times the sum of the covalent radii, which at a saddle can be a mere contact. Energies count from the surface before the step, with any arriving gas far away. An imaginary wavenumber is from DFT's curvature along a direction that the optimiser's model gave, so its size is a lower limit. Stiff vibrations are the harmonic ones above 1300 cm⁻¹, of the atoms around the reacting bonds alone. A slab's gap and edges are those of the whole thin slab at its k-points, surface states and underside included, so they aren't the material's own. Where a molecule has no bound empty level, its LUMO is a state of its box. The dipole is the whole cell's, and is positive where its positive end is on top.", "in_order": [{"state": "the surface before the step", "is": "a minimum", "lengths_Å": {"F149–Zr26": 1.89}, "bonded_neighbours_Å": {"Zr26": "8 F at 1.89 to 2.30", "F149": "Zr26 1.89", "Zr161": "F164 1.88, F162 1.89, F165 2.09, F146 2.10, F163 2.16, F141 2.16"}, "bader_charges_e": {"Zr26": 2.91, "F149": -0.65, "Zr161": 2.86}, "gap_eV": {"r²SCAN+rVV10": 5.22, "HSE06-D3(BJ)": 6.74}, "band_edges_from_the_vacuum_eV": {"r²SCAN+rVV10": {"highest_filled": -10.55, "lowest_empty": -5.33}, "HSE06-D3(BJ)": {"highest_filled": -11.74, "lowest_empty": -4.99}}, "dipole_e_Å": -0.05}, {"state": "the arriving gas", "is": "a molecule of HCl", "lengths_Å": {"H166–Cl167": 1.28}, "stiff_vibrations_per_cm": [2969], "bonded_neighbours_Å": {"H166": "Cl167 1.28", "Cl167": "H166 1.28"}, "bader_charges_e": {"H166": 0.29, "Cl167": -0.29}, "homo_lumo_gap_eV": {"r²SCAN+rVV10": 7.77, "HSE06-D3(BJ)": 8.29}}, {"state": "the adsorbed complex", "is": "a minimum off the path, the lowest that was found with the gas whole, which may lie at another site", "energy_eV": -0.68, "lengths_Å": {"H166–Cl167": 1.36, "Cl167–Zr25": 2.77, "H166–F144": 1.44}, "stiff_vibrations_per_cm": [1943], "bonded_neighbours_Å": {"Zr25": "F143 1.88, F133 2.02, F124 2.04, F110 2.06, F116 2.13, F119 2.16, Cl167 2.77", "F144": "Zr24 1.98", "H166": "Cl167 1.36", "Cl167": "H166 1.36, Zr25 2.77"}, "bader_charges_e": {"Zr25": 2.86, "F144": -0.7, "H166": 0.49, "Cl167": -0.44, "sum over the atoms from the gas": 0.05}, "gap_eV": {"r²SCAN+rVV10": 4.8, "HSE06-D3(BJ)": 5.92}, "dipole_e_Å": 0.03, "other_bonds_since_the_reactants": "Zr25–Cl167 formed"}, {"state": "the path's start", "is": "a minimum", "energy_eV": -0.58, "lengths_Å": {"Cl167–Zr161": 2.75, "H166–F149": 1.51, "H166–Cl167": 1.34, "F149–Zr26": 1.97}, "bonded_neighbours_Å": {"Zr26": "8 F at 1.97 to 2.24", "F149": "Zr26 1.97", "Zr161": "F164 1.88, F162 1.89, F146 2.11, F141 2.16, F165 2.18, F163 2.31, Cl167 2.75", "H166": "Cl167 1.34", "Cl167": "H166 1.34, Zr161 2.75"}, "bader_charges_e": {"Zr26": 2.94, "F149": -0.7, "Zr161": 2.82, "H166": 0.47, "Cl167": -0.41, "sum over the atoms from the gas": 0.06}, "gap_eV": {"r²SCAN+rVV10": 4.14, "HSE06-D3(BJ)": 5.26}, "dipole_e_Å": -0.02}, {"state": "the saddle", "is": "a saddle", "energy_eV": -0.36, "lengths_Å": {"Cl167–Zr161": 2.64, "H166–F149": 1.37, "H166–Cl167": 1.39, "F149–Zr26": 2.0}, "angles_deg": {"H166–Cl167–Zr161": 97, "Cl167–H166–F149": 175, "Zr26–F149–H166": 129}, "imaginary_wavenumber_per_cm": 22, "stiff_vibrations_per_cm": [1741], "bonded_neighbours_Å": {"Zr26": "8 F at 2.00 to 2.30", "F149": "Zr26 2.00", "Zr161": "F162 1.88, F164 1.88, F146 2.08, F165 2.13, F141 2.13, Cl167 2.64", "H166": "Cl167 1.39", "Cl167": "H166 1.39, Zr161 2.64"}, "bader_charges_e": {"Zr26": 2.94, "F149": -0.7, "Zr161": 2.79, "H166": 0.52, "Cl167": -0.47}, "gap_eV": {"r²SCAN+rVV10": 4.59, "HSE06-D3(BJ)": 5.71}, "dipole_e_Å": 0.15, "other_bonds_since_the_reactants": "Zr161–F163 parted"}, {"state": "the path's end", "is": "a minimum", "energy_eV": -0.8, "lengths_Å": {"Cl167–Zr161": 2.48, "H166–F149": 1.03, "H166–Cl167": 1.72, "F149–Zr26": 2.17}, "stiff_vibrations_per_cm": [2184], "bonded_neighbours_Å": {"Zr26": "8 F at 2.02 to 2.21", "F149": "H166 1.03, Zr26 2.17", "Zr161": "F164 1.88, F162 1.98, F165 2.04, F141 2.10, F146 2.13, Cl167 2.48", "H166": "F149 1.03", "Cl167": "Zr161 2.48"}, "bader_charges_e": {"Zr26": 2.94, "F149": -0.73, "Zr161": 2.81, "H166": 0.68, "Cl167": -0.6}, "gap_eV": {"r²SCAN+rVV10": 4.51, "HSE06-D3(BJ)": 5.57}, "dipole_e_Å": 0.25, "other_bonds_since_the_reactants": "Zr23–F162 formed, and Zr161–F163 parted"}, {"state": "the surface after the step", "is": "a minimum", "lengths_Å": {"Cl167–Zr161": 2.35}, "bonded_neighbours_Å": {"Zr26": "F120 1.99, F118 2.03, F146 2.04, F125 2.05, F122 2.08, F121 2.17, F126 2.17", "Zr161": "F164 1.87, F162 2.00, F165 2.05, F141 2.20, F146 2.27, Cl167 2.35", "Cl167": "Zr161 2.35"}, "bader_charges_e": {"Zr26": 2.93, "Zr161": 2.76, "Cl167": -0.6}, "gap_eV": {"r²SCAN+rVV10": 3.62, "HSE06-D3(BJ)": 4.66}, "band_edges_from_the_vacuum_eV": {"r²SCAN+rVV10": {"highest_filled": -8.86, "lowest_empty": -5.24}, "HSE06-D3(BJ)": {"highest_filled": -9.56, "lowest_empty": -4.89}}, "dipole_e_Å": 0.01, "other_bonds_since_the_reactants": "Zr23–F162 formed, and Zr161–F163 parted"}, {"state": "the leaving gas", "is": "a molecule of HF", "lengths_Å": {"H166–F149": 0.92}, "stiff_vibrations_per_cm": [4093], "bonded_neighbours_Å": {"F149": "H166 0.92", "H166": "F149 0.92"}, "bader_charges_e": {"F149": -0.72, "H166": 0.72}, "homo_lumo_gap_eV": {"r²SCAN+rVV10": 9.74, "HSE06-D3(BJ)": 10.74}}]}, "structures": {"about": "Positions in Å of the reacting groups and the atoms that hold them, with the vacuum along +z. The minima and saddles are r²SCAN+rVV10's. The slab is periodic in its plane, so two bonded atoms may be printed a cell apart.", "the path's start": "Zr26 12.39 7.24 17.14; F141 8.06 9.57 18.66; F146 10.84 7.70 18.55; F149 13.33 7.78 18.79; Zr161 9.60 8.73 19.91; F162 9.15 10.19 21.03; F163 10.66 10.44 18.77; F164 9.56 7.52 21.34; F165 8.34 7.14 19.14; H166 12.76 8.50 20.00; Cl167 12.10 9.11 20.99", "the saddle": "Zr26 12.35 7.25 17.13; F141 8.08 9.36 18.67; F146 10.60 7.73 18.54; F149 13.11 7.59 18.95; Zr161 9.41 8.45 20.08; F162 9.58 10.25 20.58; F163 11.40 11.26 18.88; F164 8.72 7.83 21.71; F165 8.19 6.86 19.36; H166 12.46 7.80 20.13; Cl167 11.71 7.97 21.29", "the path's end": "Zr26 12.36 7.24 17.05; F141 7.93 9.54 18.68; F146 10.67 7.56 18.33; F149 13.11 7.52 19.06; Zr161 9.48 8.61 19.74; F162 10.35 10.19 18.91; F163 11.85 12.13 18.69; F164 8.65 9.17 21.33; F165 8.30 6.99 19.38; H166 12.51 7.72 19.87; Cl167 11.42 8.00 21.17"}, "notes_on_the_results": {"doubts": ["At the saddle none of the step's own bonds is clearly forming or breaking: each is either well beyond a bond's length or little changed by the unstable mode, in which Cl167 moves most. So it's either a very loose saddle or that of another motion on the way, such as a group's turning. Values that rest on it are this path's, and a better path may lie lower.", "In the adsorbed complex, from which the barrier counts, the gas is bonded to Zr25 and not to the reacting site. It binds there by 0.68 eV in r²SCAN+rVV10, so much of that value may be its release, and not the reaction's own barrier.", "This path leaves the surface 0.18 eV above its lowest form, so its reaction energy, and any rise to its products, overstate what the exchange has to cost from this start."]}, "run_times": ["search for a molecule's low forms with the learned potential OrbMol-v2, 2 runs (2 atoms): 9 to 16 s each on 8 vCPUs (AMD EPYC).", "search for the step's paths with the learned potential PET-MAD and D3(BJ), 2 runs (167 atoms): 7,351 to 8,057 s each on 16 vCPUs (AMD EPYC).", "r²SCAN+rVV10 relaxation, with the learned potential PET-MAD choosing the steps, 18 runs (165 to 167 atoms): 78 to 1,222 s each on 16 vCPUs (AMD EPYC, AMD EPYC 9755, Intel Xeon, Intel Xeon 6975P-C).", "r²SCAN+rVV10 single point, with a search for lower electronic states, 24 runs (165 to 167 atoms): 121 to 440 s each on 16 vCPUs (AMD EPYC, AMD EPYC 9755, Intel Xeon).", "r²SCAN+rVV10 relaxation of a molecule in the DFT code, with the learned potential PET-MAD choosing the steps, 4 runs (2 atoms): 9 to 26 s each on 8 vCPUs (AMD EPYC, Intel Xeon).", "r²SCAN+rVV10 single point of a molecule in the DFT code, with a search for lower electronic states, 6 runs (2 atoms): 14 to 37 s each on 8 vCPUs (AMD EPYC, Intel Xeon).", "r²SCAN+rVV10 search for saddles and their ends in the DFT code, with the learned potential PET-MAD choosing the steps, 2 runs (167 atoms): 1,530 to 2,217 s each on 16 vCPUs (AMD EPYC, Intel Xeon).", "rev-vdW-DF2 single point of a molecule in the DFT code, with a search for lower electronic states, 4 runs (2 atoms): 14 to 21 s each on 8 vCPUs (AMD EPYC).", "RPBE single point of a molecule in the DFT code, with a search for lower electronic states, 4 runs (2 atoms): 8 to 9 s each on 8 vCPUs (AMD EPYC).", "HSE06-D3(BJ) single point of a molecule in the DFT code, with a search for lower electronic states, 4 runs (2 atoms): 13 to 19 s each on 8 vCPUs (AMD EPYC).", "ωB97M-V single point of a molecule in the DFT code, with a search for lower electronic states, 4 runs (2 atoms): 36 to 66 s each on 8 vCPUs (AMD EPYC).", "rev-vdW-DF2 single point, with a search for lower electronic states, 4 runs (165 to 167 atoms): 61 to 187 s each on 16 vCPUs (AMD EPYC, AMD EPYC 9755, Intel Xeon Platinum 8488C).", "RPBE single point, with a search for lower electronic states, 4 runs (165 to 167 atoms): 44 to 146 s each on 16 vCPUs (AMD EPYC, AMD EPYC 9755).", "HSE06-D3(BJ) single point, with a search for lower electronic states (165 atoms): 18 s on one H200.", "ωB97M-V single point, with a search for lower electronic states (165 atoms): 57 s on one H200.", "rev-vdW-DF2 single points on 4 structures in the DFT code, with a search for lower electronic states, 2 runs (167 atoms): 501 to 709 s each on 16 vCPUs (AMD EPYC, Intel Xeon).", "RPBE single points on 4 structures in the DFT code, with a search for lower electronic states, 2 runs (167 atoms): 208 to 618 s each on 16 vCPUs (AMD EPYC, Intel Xeon).", "HSE06-D3(BJ) single points on 4 structures in the DFT code, with a search for lower electronic states (167 atoms): 82 s on one H200.", "ωB97M-V single points on 4 structures in the DFT code, with a search for lower electronic states (167 atoms): 250 s on one H200.", "r²SCAN+rVV10 force constants by finite differences in the DFT code, 10 runs (165 to 167 atoms): 636 to 1,988 s each on 16 vCPUs (AMD EPYC, AMD EPYC 9755).", "r²SCAN+rVV10 force constants by finite differences in the DFT code, 2 runs (2 atoms): 25 to 41 s each on 8 vCPUs (AMD EPYC).", "HSE06-D3(BJ) single points on 4 structures in the DFT code, with a search for lower electronic states (167 atoms): 1,923 s on 16 vCPUs (AMD EPYC).", "a run of the DFT code that needed more memory (167 atoms): 5,976 s on 16 vCPUs (Intel Xeon 6975P-C).", "ωB97M-V single points on 4 structures in the DFT code, with a search for lower electronic states (167 atoms): 14,830 s on 32 vCPUs (AMD EPYC 9755).", "search for bound states with the learned potential PET-MAD and D3(BJ) (167 atoms): 515 s on 16 vCPUs (AMD EPYC).", "HSE06-D3(BJ) single point, with a search for lower electronic states, 3 runs (165 to 167 atoms): 23 to 24 s each on one H100.", "ωB97M-V single point, with a search for lower electronic states, 3 runs (165 to 167 atoms): 79 to 96 s each on one H100.", "search for low forms with the learned potential PET-MAD and D3(BJ), 3 runs (160 to 165 atoms): 2,609 to 4,687 s each on 16 vCPUs (AMD EPYC, Intel Xeon).", "search for low forms with the learned potential PET-MAD and D3(BJ) (165 atoms): 3,458 s on 32 vCPUs (AMD EPYC).", "r²SCAN+rVV10 relaxation of a molecule in the DFT code, with the learned potential OrbMol-v2 choosing the steps, 2 runs (2 atoms): 12 to 13 s each on 16 vCPUs (AMD EPYC)."]}